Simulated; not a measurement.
{"formula": "Y2PtAu3Ga4", "space_group": "P-4m2", "property": "Mössbauer parameters", "of": {"nucleus": "197Au"}, "method": {"name": "r²SCAN", "program": "dft", "known_error": "Those of linear gold(I) were 11 to 38% too small, and those of square-planar gold(III) up to 1.9 mm/s off, most of all where the measured one is near zero."}, "notes": ["Spin–orbit coupling is left out, which can move the gradients at and beside Pt and Au. In our tests it moved some heavy elements' by next to nothing, and Bi's in Bi₂Se₃ by over half.", "The line was fitted to shifts from −1.47 to +2.45 mm/s, so one outside that range may be further off."], "caution": "Some of these results are doubtful; see the notes after them.", "values": {"sites": {"Au1": {"isomer_shift_mm_per_s": null, "quadrupole_splitting_mm_per_s": 0.18, "Vzz_1e21_V_per_m2": 1.69, "asymmetry": 0, "Vzz_axis": "along c"}, "Au2": {"isomer_shift_mm_per_s": null, "quadrupole_splitting_mm_per_s": -0.11, "Vzz_1e21_V_per_m2": -1.08, "asymmetry": 0.03, "Vzz_axis": "at right angles to c"}}}, "structure": {"cell": {"a": 4.253, "c": 10.646}, "sites": [["Y", "2g", 0, 0.5, 0.2445], ["Pt", "1a", 0, 0, 0], ["Au", "1b", 0.5, 0.5, 0], ["Au", "2g", 0, 0.5, 0.6386], ["Ga", "1c", 0.5, 0.5, 0.5], ["Ga", "1d", 0, 0, 0.5], ["Ga", "2g", 0, 0.5, 0.8704]], "relaxed_in": "r²SCAN", "starting_structure": "a calculated one from the Alexandria database"}, "ground_state": {"method": "r²SCAN", "program": "dft", "energy_above_hull_meV_per_atom": 33, "magnetic_order": "none"}, "notes_on_the_results": {"notes": ["The parameters are for atoms at rest. Velocities are for the γ ray of 77.3 keV. The splitting has the sign of eQVzz, for the ground level's tabulated quadrupole moment Q of +547 mb (Stone, IAEA, INDC(NDS)-0833, 2021). A site's number counts its element's sites in the structure's order.", "At Au1 the isomer shift comes out as +2.79 mm/s.", "At Au1, a coarser mesh of k-points changes the quadrupole splitting by 0.02 mm/s.", "At Au2 the isomer shift comes out as +4.58 mm/s.", "At Au2, a coarser mesh of k-points changes the quadrupole splitting by 0.01 mm/s.", "By Löwdin's projections in the DFT code, Au1's d orbitals hold 9.57 electrons, and dxy + dx²−y² − (dxz + dyz)/2 − dz² is +0.01, with z along the axis of Vzz; Au2's d orbitals hold 9.53 electrons, and dxy + dx²−y² − (dxz + dyz)/2 − dz² is 0.00, with z along the axis of Vzz. These counts move charge from anions to cations, so they compare only between sites with like neighbours, and to about 0.03 electron. A positive imbalance makes Vzz more positive, but uneven p orbitals, which aren't counted, often outweigh it.", "The isomer shift is against a source in Pt, from the density at the nucleus by a straight line that is fitted to the measured shifts of 12 sites. It misses those by nearly a fifth of their range, so the shift isn't given as a value."]}, "run_times": {"this_property": ["r²SCAN single point with electric field gradients (10 atoms, 2,000 k-points): 2.1 min on 4 vCPUs (Intel Xeon).", "r²SCAN single point with electric field gradients on a coarser k-mesh as a check (10 atoms, 968 k-points): 88 s on 4 vCPUs (Intel Xeon).", "r²SCAN single point (10 atoms, 432 k-points): 34 s on 4 vCPUs (AMD EPYC).", "Together these used 17 vCPU-minutes."]}}